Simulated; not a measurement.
{"formula": "Y2Co3Ge5", "space_group": "Ibam", "property": "Bader charges", "method": {"name": "r²SCAN, with Bader's analysis of the density", "program": "our DFT code", "known_error": "In our tests on over 100 crystals, our DFT code's and VASP's mean charges of an element differed by 0.01 e in the median, and by about 0.3 e at most, in perchlorates, where our DFT code's match a calculation with all the electrons."}, "notes": ["Sites are numbered by element in the order of the structure's list, and are given only where an element's atoms differ by 0.05 e or more.", "A Bader charge is not an oxidation state: in a salt it's usually smaller, and in an alloy it also counts how the atoms share the space.", "Our own script averages the atoms' charges, and gives any maximum of the density on a bond between two like atoms of a non-metal or metalloid to those atoms.", "Electrons between the atoms, as in an electride, count as an atom's unless the density has a maximum there.", "The remaining notes are on the crystal's structure and ground state.", "r²SCAN can give a metal moments that are too large, or that the real one lacks, and can choose the wrong order."], "values": {"mean_charges_e": {"Y": 1.7, "Co": -0.42, "Ge": -0.43}, "charges_of_unlike_sites_e": {"Co1": -0.18, "Co2": -0.54, "Ge1": -0.33, "Ge2": -0.4, "Ge3": -0.5}, "mean_basin_volumes_Å3": {"Y": 14.8, "Co": 14.0, "Ge": 17.8}}, "structure": {"cell": {"a": 9.609, "b": 11.604, "c": 5.775}, "sites": [["Y", "8j", 0.2345, 0.3639, 0], ["Co", "4a", 0, 0, 0.25], ["Co", "8j", 0.1056, 0.639, 0], ["Ge", "4b", 0.5, 0, 0.25], ["Ge", "8g", 0, 0.2282, 0.25], ["Ge", "8j", 0.1632, 0.0948, 0]], "relaxed_in": "r²SCAN", "starting_structure": "a calculated one from the Materials Project"}, "ground_state": {"method": "r²SCAN", "program": "our DFT code", "energy_above_hull_meV_per_atom": 0, "magnetic_order": "ferromagnetic"}, "notes_on_the_results": {"notes": ["The remaining notes are on the crystal's structure and ground state.", "The crystal's relaxation began in space group C2/c with 20 atoms in the primitive cell, and ended within 0.03 Å of the higher symmetry of space group Ibam."]}, "run_times": {"this_property": ["Our DFT code, r²SCAN single point with Bader charges (20 atoms, 324 k-points, spin-polarised): 5.7 min on 16 vCPUs (AMD EPYC)."]}}